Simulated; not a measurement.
{"formula": "Pt8B2P", "space_group": "C2/m", "property": "orbital make-up of the electronic states", "method": {"name": "r²SCAN, with Löwdin's projections of the states", "program": "our DFT code", "known_error": "In our tests on 61 crystals, our DFT code and VASP agreed within 0.05 eV on a centre and 1 point on a share nine times in ten, but another choice of orbitals often changes a share by 10 to 60% of itself, and typically moves a centre by 0.1 eV, or by 0.3 for an early metal's d and 0.7 for a metal's p."}, "notes": ["Our DFT code projects the states on free atoms' orbitals, made orthogonal by Löwdin's method, and our own script averages over energy, so counts and shares are approximate.", "A shell's centre is the mean energy of the middle 80% of its filled states, over all its element's atoms, and its marks are the means around their 10% and 90% points. Its count includes its share of the bonds, so a formally empty shell has one too.", "Energies are from the Fermi level, and states are counted down to −12 eV, or −17 for B 2p and P 3p. A shell may have gaps between its marks, so its centre is a mean and needn't be a level. Weight in a distant band can pull a mark far out, and the centre too.", "Densities of states are of both spins, and are converged to about 5%, except beside narrow peaks and in dips. Those at the Fermi level are averaged over about 0.1 eV, so beside a steep edge they take in its tail.", "The rest of the states lies in shells that aren't named, such as most elements' outer s, or in no orbital, as between the atoms. Most metals' empty p shells aren't projected on, so their neighbours' counts and shares take in part of that weight.", "These states are calculated without spin–orbit coupling, which would split Pt 5d."], "values": {"filled_shells": {"Pt 5d": {"electrons_per_atom": 8.9, "centre_eV": -3.61, "lower_mark_eV": -6.5, "upper_mark_eV": -1.2}, "B 2p": {"electrons_per_atom": 2.5, "centre_eV": -5.6, "lower_mark_eV": -7.7, "upper_mark_eV": -1.9}, "P 3p": {"electrons_per_atom": 3.4, "centre_eV": -6.1, "lower_mark_eV": -8.2, "upper_mark_eV": -1.6}}, "states_at_the_fermi_level_per_eV_per_atom": 0.41, "mean_states_per_eV_per_atom_in_ranges_from_the_fermi_level": {"−1.5 to 0 eV": 0.72, "−0.3 to 0 eV": 0.48, "0 to 0.3 eV": 0.33, "0 to 1.5 eV": 0.29}, "shares_at_the_fermi_level_percent": {"Pt 5d": 72, "B 2p": 7, "P 3p": 5, "the rest": 16}, "states_at_the_fermi_level_per_eV_per_atom_of_its_element": {"Pt 5d": 0.41, "B 2p": 0.16, "P 3p": 0.21}}, "structure": {"cell": {"a": 15.997, "b": 3.501, "c": 5.644, "beta": 97.56}, "sites": [["Pt", "4i", 0.0738, 0, 0.6714], ["Pt", "4i", 0.1955, 0, 0.3746], ["Pt", "4i", 0.3131, 0, 0.0664], ["Pt", "4i", 0.436, 0, 0.7689], ["B", "4i", 0.3435, 0, 0.4331], ["P", "2a", 0, 0, 0]], "relaxed_in": "r²SCAN", "starting_structure": "a calculated one from the Alexandria database"}, "ground_state": {"method": "r²SCAN", "program": "our DFT code", "energy_above_hull_meV_per_atom": 46, "magnetic_order": "none"}, "notes_on_the_results": {"notes": ["Within 1.5 eV of the Fermi level the density of states, per eV and atom and averaged over about 0.1 eV, is highest (1.22) at −1.20 eV. Within 1.5 eV of the Fermi level it is lowest (0.25) at +0.85 eV."]}, "run_times": {"this_property": ["Our DFT code, r²SCAN single point with density of states (11 atoms, 700 k-points, 4,332-point k-mesh for the density of states): 2.1 min on 16 vCPUs (Intel Xeon)."]}}